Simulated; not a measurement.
{"material": "amorphous SiO₂/largely crystalline HfO₂ with an oxide layer of 75% W and 25% Rb", "family": "dipole layers between amorphous silica and largely crystalline hafnia", "design": {"dopant": "W", "codopant": "Rb", "share": 25}, "added_cations_1e14_per_cm2": {"Rb": 1.81, "W": 5.44}, "method": "Learned potentials made this structure. NEP89 quenched the two films, and PET-MAD relaxed them, and then, with every mass set to 25 u, melted the middle of the stack at 5000 K, held it at 3200 K for 4.5 ps, cooled it to 1400 K in 9 ps and then to 100 K, and relaxed it. r²SCAN at 500 eV (PAW, Γ point, dipole correction) then relaxed it for up to 12 steps, towards 0.12 eV/Å. Atoms tagged 0 stayed where the potentials put them, and those tagged 2 moved as one body. The undoped stacks' and crystalline oxides' values were calculated beforehand in the DFT code, with the same PAW files. A threshold shift is the vacuum step of a blank, which is the same stack with a layer of HfO₂, less this stack's.", "check_against_measurements": "This method missed its check: for six elements, differences between mean shifts were 0.32 V off, where 0.25 was allowed and predicting no change gives 0.44. That supports a large change's direction, and not its size. The other quantities are unchecked. No measured shift was compared for Rb. No measured shift was compared for W.", "limits": "There is no silicon channel, gate metal or fixed charge, and the layer was put at the interface by hand. The potentials have no explicit long-range electrostatics. PET-MAD's energies favour large dipoles more than r²SCAN's do, so it probably exaggerates differences between layers. The slab's free faces can set its gap. The melt's height is fixed by an assumed volume for each oxide, which the added thickness mostly repeats.", "note": "This is one small glass. Its step scatters from glass to glass by 0.6 to 1.2 V, depending on the layer, so only the mean of many is a prediction. A state's shares are as the DFT code divides it among the atoms, and another division would give other shares.", "zero_of_the_shifts": "The blank only adds HfO₂ to HfO₂, which should shift nothing, yet its vacuum step lies 0.26 ± 0.05 V from that of the stack with no layer, for an unknown cause. So the zero of these shifts is unsure by about that much, and those from the blank were mostly more negative than the measured ones.", "threshold_shift_of_all_cells_V": {"mean": -0.943, "standard_error": 0.091, "cells": 125, "mean_from_the_stack_with_no_layer": -0.665}, "r2SCAN": {"vacuum_step_hafnia_less_silica_eV": -0.927, "slab_gap_eV": 2.767, "highest_filled_state_shares": {"O": 0.95, "Si": 0.0, "Hf": 0.04, "Rb": 0.0, "W": 0.01}, "lowest_empty_state_shares": {"O": 0.39, "Si": 0.01, "Hf": 0.03, "Rb": 0.0, "W": 0.57}, "threshold_shift_V": -0.495, "largest_force_left_eV_per_angstrom": 0.289, "dopants": {"Rb": {"effective_coordination_number": 5.13, "oxygen_bond_angstrom": 2.967, "share_of_its_oxygens_on_Si": 0.1, "share_of_its_oxygens_on_Hf": 0.5}, "W": {"effective_coordination_number": 4.66, "oxygen_bond_angstrom": 1.853, "share_of_its_oxygens_on_Si": 0.11, "share_of_its_oxygens_on_Hf": 0.61}}, "Si_O_Si_bridges": 46, "oxygens_on_one_Si": 4, "O_O_bonds": 0}, "structure_from_the_learned_potentials": {"cell_angstrom": [10.5, 10.5, 30.0], "elements": "O O Si O O O O O O Si Si O Si Si Si O O O Si O O O Si O O O Si Si O O Si O O O Si O Si O O Si O O O O O Si O Si O Si Si O O Si Si Si O O O O O Si O O O O Si Si O O O O Hf Hf O Hf O O Hf O Hf O O Hf Hf O Hf O Hf O O O O O O Hf O O O O O Hf O Hf O O Hf Hf O O Hf O O O O O O O O O Hf O O O O Hf O O Hf Hf Hf O O Hf O Hf Hf O O O O O Hf O O Rb W Rb W O O O O O O O O O O O O O W W W W O O O O O", "tags": "100001000111110101000100000111101001000111011101100111001001000100101010111212121111222121222211111122111121212122212122121122121111222222221122111111111111111111111111111", "positions_angstrom": [[5.309, 4.637, 9.964], [2.27, 1.735, 8.202], [4.449, 5.534, 6.004], [8.019, 7.15, 5.012], [8.524, 3.012, 6.236], [10.088, 5.435, 10.17], [5.318, 6.712, 5.263], [0.569, 9.319, 8.452], [6.514, 10.289, 7.502], [2.678, 0.702, 9.408], [2.109, 8.046, 11.571], [5.673, 8.502, 9.354], [0.827, 3.002, 12.536], [0.944, 0.309, 11.878], [6.81, 8.898, 8.319], [6.128, 1.923, 11.105], [5.598, 1.404, 5.639], [8.32, 9.05, 8.958], [6.651, 0.181, 5.904], [6.735, 7.722, 7.209], [9.37, 0.597, 7.655], [4.535, 0.98, 13.037], [8.494, 4.187, 7.349], [1.124, 5.967, 8.127], [9.398, 8.479, 6.702], [2.342, 7.92, 6.98], [1.857, 1.486, 6.614], [9.665, 3.855, 9.997], [3.886, 1.048, 10.406], [1.908, 4.161, 12.787], [7.214, 2.981, 11.656], [7.057, 4.287, 8.049], [4.182, 5.256, 12.26], [2.818, 5.676, 5.91], [5.484, 4.293, 8.394], [1.746, 1.888, 15.636], [4.62, 2.615, 6.137], [8.17, 0.663, 5.467], [8.886, 5.684, 6.932], [5.234, 8.341, 10.881], [1.548, 9.352, 12.33], [5.938, 6.938, 11.39], [1.88, 10.378, 6.382], [2.055, 6.783, 12.613], [0.177, 3.096, 11.032], [1.014, 6.09, 9.722], [4.791, 5.529, 7.599], [2.614, 5.354, 12.024], [3.628, 8.192, 11.051], [1.972, 9.331, 7.615], [1.638, 6.504, 6.661], [8.189, 3.479, 10.484], [9.89, 0.393, 12.274], [5.541, 5.341, 11.412], [9.27, 1.555, 6.332], [6.573, 7.714, 5.59], [1.126, 7.594, 10.346], [0.367, 1.914, 6.055], [4.869, 4.063, 5.404], [7.04, 0.955, 14.777], [4.868, 2.918, 7.738], [9.285, 6.987, 6.05], [3.149, 9.836, 8.607], [6.6, 4.399, 12.21], [9.59, 3.572, 8.377], [6.321, 9.27, 5.117], [5.033, 0.796, 11.526], [9.541, 9.507, 7.958], [1.353, 0.481, 10.322], [3.066, 2.214, 5.817], [2.241, 5.284, 10.436], [0.346, 6.641, 5.659], [6.52, 1.688, 19.568], [8.206, 4.335, 20.809], [10.204, 0.396, 21.015], [3.086, 0.702, 23.451], [9.891, 3.115, 21.001], [8.336, 9.794, 22.972], [4.979, 9.477, 20.847], [6.584, 7.389, 24.986], [3.406, 9.919, 17.67], [4.87, 0.366, 19.395], [1.727, 9.035, 16.899], [5.092, 0.962, 14.912], [10.085, 5.95, 23.462], [3.082, 4.576, 24.936], [8.339, 3.285, 24.559], [2.077, 10.425, 19.233], [4.837, 8.537, 24.556], [6.343, 5.566, 21.366], [1.337, 7.066, 23.17], [4.834, 1.821, 23.166], [4.836, 7.068, 23.168], [3.083, 9.826, 24.919], [4.74, 3.059, 19.311], [9.814, 1.721, 19.314], [1.365, 7.956, 19.46], [0.152, 6.642, 17.544], [3.214, 8.385, 21.183], [2.825, 3.983, 17.543], [10.084, 7.388, 24.985], [3.086, 5.949, 23.462], [4.286, 8.441, 18.853], [1.184, 4.04, 20.967], [8.133, 0.425, 19.322], [1.269, 2.511, 19.565], [6.585, 5.952, 23.46], [3.094, 1.684, 19.737], [10.089, 2.136, 24.979], [9.739, 1.032, 15.055], [8.336, 8.54, 24.557], [6.352, 3.204, 21.038], [8.341, 4.544, 22.98], [1.34, 1.82, 23.16], [1.331, 9.792, 22.972], [10.002, 8.318, 21.143], [6.588, 9.832, 24.928], [6.57, 0.47, 21.34], [4.841, 9.793, 22.973], [10.09, 4.578, 24.937], [1.374, 9.497, 20.882], [3.086, 2.132, 24.986], [9.159, 8.43, 18.767], [1.375, 5.334, 19.326], [4.831, 4.542, 22.98], [4.835, 3.285, 24.561], [8.451, 5.709, 19.453], [6.586, 4.579, 24.93], [3.145, 7.019, 19.702], [10.088, 6.815, 19.697], [8.358, 9.515, 20.766], [3.24, 5.735, 21.364], [8.334, 7.069, 23.168], [10.088, 0.701, 23.453], [6.586, 2.138, 24.982], [1.336, 8.536, 24.557], [6.586, 0.703, 23.454], [3.088, 7.386, 24.988], [10.085, 9.83, 24.928], [8.337, 1.82, 23.166], [10.215, 5.588, 21.36], [3.054, 0.485, 21.405], [1.338, 3.284, 24.558], [1.336, 4.54, 22.977], [4.663, 5.55, 19.431], [6.665, 7.139, 17.829], [8.559, 0.626, 13.736], [9.579, 7.08, 13.59], [0.258, 2.678, 15.632], [8.154, 9.464, 13.531], [10.073, 2.653, 17.284], [5.649, 9.766, 11.536], [0.853, 4.55, 15.86], [5.439, 4.678, 17.061], [6.049, 1.982, 17.463], [8.147, 2.933, 19.275], [10.318, 3.221, 13.801], [4.414, 2.745, 15.43], [3.21, 3.313, 21.144], [2.826, 6.572, 17.27], [3.4, 1.473, 17.682], [1.602, 1.581, 12.651], [10.447, 8.924, 17.39], [4.83, 4.456, 20.848], [1.597, 5.357, 17.39], [4.655, 3.15, 17.202], [10.268, 0.125, 17.878], [8.027, 2.178, 12.776], [4.477, 9.975, 15.979], [9.582, 8.733, 15.913], [6.668, 8.469, 20.608]]}, "structure_after_r2SCAN": {"cell_angstrom": [10.5, 10.5, 30.0], "elements": "O O Si O O O O O O Si Si O Si Si Si O O O Si O O O Si O O O Si Si O O Si O O O Si O Si O O Si O O O O O Si O Si O Si Si O O Si Si Si O O O O O Si O O O O Si Si O O O O Hf Hf O Hf O O Hf O Hf O O Hf Hf O Hf O Hf O O O O O O Hf O O O O O Hf O Hf O O Hf Hf O O Hf O O O O O O O O O Hf O O O O Hf O O Hf Hf Hf O O Hf O Hf Hf O O O O O Hf O O Rb W Rb W O O O O O O O O O O O O O W W W W O O O O O", "tags": "100001000111110101000100000111101001000111011101100111001001000100101010111212121111222121222211111122111121212122212122121122121111222222221122111111111111111111111111111", "positions_angstrom": [[5.289, 4.613, 9.958], [2.27, 1.735, 8.202], [4.449, 5.534, 6.004], [8.019, 7.15, 5.012], [8.524, 3.012, 6.236], [10.069, 5.41, 10.17], [5.318, 6.712, 5.263], [0.569, 9.319, 8.452], [6.514, 10.289, 7.502], [2.669, 0.695, 9.42], [2.095, 8.023, 11.557], [5.689, 8.488, 9.364], [0.804, 2.956, 12.472], [0.909, 0.281, 11.828], [6.81, 8.898, 8.319], [6.085, 1.888, 10.983], [5.598, 1.404, 5.639], [8.32, 9.05, 8.951], [6.651, 0.181, 5.904], [6.735, 7.722, 7.209], [9.37, 0.597, 7.655], [4.714, 1.027, 13.123], [8.494, 4.187, 7.349], [1.124, 5.967, 8.127], [9.398, 8.479, 6.702], [2.342, 7.92, 6.98], [1.857, 1.486, 6.614], [9.669, 3.822, 9.995], [3.813, 1.004, 10.503], [1.836, 4.148, 12.793], [7.169, 2.89, 11.633], [7.057, 4.287, 8.049], [4.153, 5.176, 12.26], [2.818, 5.676, 5.91], [5.484, 4.293, 8.394], [1.576, 1.893, 15.514], [4.62, 2.615, 6.137], [8.17, 0.663, 5.467], [8.886, 5.684, 6.932], [5.213, 8.313, 10.882], [1.534, 9.337, 12.292], [5.889, 6.893, 11.392], [1.88, 10.378, 6.382], [2.055, 6.76, 12.601], [0.243, 3.057, 10.94], [0.999, 6.065, 9.725], [4.791, 5.529, 7.599], [2.587, 5.316, 12.026], [3.604, 8.156, 11.011], [1.972, 9.331, 7.615], [1.638, 6.504, 6.661], [8.226, 3.4, 10.534], [9.849, 0.39, 12.167], [5.516, 5.291, 11.419], [9.27, 1.555, 6.332], [6.573, 7.714, 5.59], [1.105, 7.567, 10.339], [0.367, 1.914, 6.055], [4.869, 4.063, 5.404], [7.063, 0.596, 14.769], [4.868, 2.918, 7.738], [9.285, 6.987, 6.05], [3.149, 9.836, 8.607], [6.575, 4.322, 12.189], [9.59, 3.572, 8.377], [6.321, 9.27, 5.117], [5.025, 0.785, 11.575], [9.541, 9.507, 7.958], [1.313, 0.465, 10.276], [3.066, 2.214, 5.817], [2.225, 5.255, 10.434], [0.346, 6.641, 5.659], [6.218, 1.552, 19.322], [7.895, 4.228, 20.583], [9.903, 0.287, 20.803], [2.78, 0.568, 23.235], [9.589, 3.03, 20.769], [8.029, 9.659, 22.756], [4.671, 9.346, 20.634], [6.278, 7.254, 24.77], [3.159, 9.803, 17.475], [4.578, 0.221, 19.155], [1.464, 8.948, 16.699], [5.139, 0.919, 15.087], [9.779, 5.815, 23.246], [2.775, 4.441, 24.72], [8.033, 3.151, 24.343], [1.799, 10.296, 19.027], [4.53, 8.402, 24.34], [6.05, 5.426, 21.147], [1.03, 6.931, 22.954], [4.528, 1.686, 22.949], [4.53, 6.934, 22.952], [2.777, 9.692, 24.703], [4.475, 2.933, 19.072], [9.514, 1.66, 19.121], [1.045, 7.867, 19.214], [-0.15, 6.532, 17.326], [2.89, 8.244, 20.979], [2.53, 3.891, 17.382], [9.778, 7.254, 24.769], [2.779, 5.814, 23.246], [3.99, 8.299, 18.669], [0.92, 3.95, 20.756], [7.849, 0.33, 19.106], [0.986, 2.402, 19.388], [6.278, 5.818, 23.243], [2.798, 1.562, 19.513], [9.783, 2.001, 24.763], [9.707, 0.897, 14.912], [8.029, 8.405, 24.341], [6.045, 3.06, 20.82], [8.034, 4.41, 22.763], [1.033, 1.685, 22.944], [1.025, 9.657, 22.756], [9.702, 8.195, 20.955], [6.282, 9.697, 24.712], [6.257, 0.358, 21.102], [4.535, 9.658, 22.757], [9.784, 4.443, 24.72], [1.074, 9.384, 20.675], [2.779, 1.998, 24.77], [8.891, 8.361, 18.586], [1.081, 5.244, 19.109], [4.525, 4.407, 22.764], [4.529, 3.15, 24.344], [8.15, 5.615, 19.234], [6.28, 4.444, 24.714], [2.816, 6.892, 19.502], [9.783, 6.706, 19.508], [8.065, 9.409, 20.557], [2.855, 5.578, 21.139], [8.028, 6.934, 22.952], [9.781, 0.566, 23.236], [6.279, 2.004, 24.766], [1.03, 8.401, 24.341], [6.279, 0.568, 23.238], [2.782, 7.251, 24.772], [9.779, 9.695, 24.711], [8.031, 1.685, 22.95], [9.926, 5.477, 21.142], [2.774, 0.352, 21.181], [1.032, 3.15, 24.342], [1.03, 4.406, 22.761], [4.352, 5.432, 19.242], [6.365, 7.058, 17.612], [8.49, 0.408, 13.619], [9.695, 6.804, 13.767], [0.048, 2.575, 15.462], [8.222, 9.245, 13.299], [9.846, 2.644, 17.116], [5.605, 9.735, 11.553], [0.604, 4.51, 15.625], [5.181, 4.587, 16.863], [5.682, 1.81, 17.104], [7.82, 2.836, 19.042], [10.173, 3.154, 13.63], [4.123, 2.698, 15.232], [2.949, 3.168, 20.938], [2.521, 6.482, 17.009], [3.106, 1.347, 17.479], [1.581, 1.542, 12.614], [10.198, 8.892, 17.251], [4.543, 4.308, 20.631], [1.273, 5.295, 17.165], [4.273, 3.129, 16.974], [10.013, 0.094, 17.696], [7.854, 1.995, 12.778], [4.328, 9.851, 15.851], [9.314, 8.68, 15.793], [6.377, 8.362, 20.397]]}, "run_times": ["melt and quench of 2 cells with the learned potential PET-MAD, 64 runs (171 atoms): 2,789 to 5,677 s each on 4 vCPUs (AMD EPYC, Intel Xeon).", "r²SCAN relaxation, 128 runs (171 atoms): 146 to 1,477 s each on 16 vCPUs (AMD EPYC, Intel Xeon).", "HSE06 single point, 4 runs (171 atoms): 483 to 1,180 s each on 16 vCPUs (AMD EPYC, Intel Xeon)."]}